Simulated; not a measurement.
{"formula": "MgI2", "space_group": "R-3m", "property": "refractive index and optical absorption", "method": {"name": "r²SCAN+rVV10 by independent particles, moved to HSE06's gap, without excitons, local fields, phonons or spin–orbit coupling", "program": "dft", "known_error": "In our tests on 54 crystals with direct gaps over 1.2 eV, it missed the refractive index measured below the gap by 3% on average, while Abbe numbers were about a quarter too high, and absorption near the edge was often only half the measured."}, "notes": ["Local fields would lower the index and the absorption most for light polarised perpendicular to its layers. In our tests on four layered semiconductors, that index less the one within the layers was 0.2 to 0.6 too high, so a large birefringence may be half the real one, and a small one many times too small or of the wrong sign. If p, d or f levels of I form a band edge, spin–orbit coupling mixes them, which can brighten a weak or forbidden transition, though not one that parity forbids.", "The onsets rest on HSE06's gap, which is too narrow in such halides, and leave out excitons, which lower a real edge and so take back part of that error. In our tests on five, that gap lay from 1.5 eV under the measured edge of absorption to 0.3 above it.", "Coordinates of k are in the reciprocal axes of the conventional cell.", "The remaining notes are on the crystal's structure and ground state.", "The gap of a halide in r²SCAN+rVV10 is typically 25 to 35% too narrow, by our tests.", "With spin–orbit coupling a gap in r²SCAN+rVV10 is usually too narrow, so it needn't be nearer the real one than the gap without."], "caution": "Some of these results are doubtful; see the notes after them.", "values": {"refractive_index_at_long_wavelengths": 2.05, "electronic_permittivity": 4.19, "refractive_index_at_589_nm": 2.11, "refractive_index_at_589_nm_by_polarisation": {"across c": 2.12, "along c": 2.08}, "birefringence_at_long_wavelengths": 0.036, "birefringence_at_589_nm": 0.042, "abbe_number": 25, "onset_of_direct_absorption_at_1_per_μm_eV": 4.95, "onset_above_band_gap_eV": 0.74, "onset_of_direct_absorption_at_10_per_μm_eV": 5.58, "direct_absorption_at_589_nm_per_μm": 0, "efficiency_of_an_ideal_solar_cell_0.5_μm_thick_by_direct_absorption_percent": 0.0}, "structure": {"cell": {"a": 4.154, "c": 20.704}, "sites": [["Mg", "3a", 0, 0, 0], ["I", "6c", 0, 0, 0.2527]], "relaxed_in": "r²SCAN+rVV10", "starting_structure": "a calculated one from the Alexandria database"}, "ground_state": {"method": "r²SCAN+rVV10", "program": "dft", "energy_above_hull_meV_per_atom": 0, "magnetic_order": "none"}, "notes_on_the_results": {"notes": ["Every transition is moved up by 0.42 eV, which makes the least direct gap 4.65 eV, as in HSE06. The band gap in HSE06 is 4.21 eV, and without phonons nothing is absorbed between the two.", "The transition across r²SCAN+rVV10's least direct gap, at the zone-boundary point k = (0, 0.5, 1), is forbidden or nearly so: its Kane energy 2|p|²/m is under 0.01 eV. The first transition at that point whose mean Kane energy is 1 eV or more lies 0.93 eV higher.", "Direct absorption that is under 1 per μm, but can still matter in a thick piece, begins at the least direct gap of 4.65 eV.", "The polarisations' onsets lie close together: their spread, from where one reaches 1 per μm to where all do, is 0.04 eV.", "Up to 12 eV, the mean ε₂, smoothed by 0.1 eV, has peaks of 8.8 at 6.5 eV and 10 at 7.6 eV.", "Spin–orbit coupling, which is left out, narrows the least direct gap by 0.35 eV, and may move the onsets by as much.", "The remaining notes are on the crystal's structure and ground state.", "The crystal's relaxation began in space group C2/m with 3 atoms in the primitive cell, and ended within 0.03 Å of the higher symmetry of space group R-3m."]}, "run_times": {"this_property": ["HSE06 single point with band energies (3 atoms, 63 k-points, bands at 5 k-points): 15 s on 16 vCPUs (Intel Xeon).", "r²SCAN+rVV10 single point with independent-particle optics (3 atoms, 192 k-points, 48-point k-mesh for the optics, 41 bands, k·p interpolation between the k-points): 37 s on 4 vCPUs (Intel Xeon).", "r²SCAN+rVV10 single point with independent-particle optics (3 atoms, 192 k-points, 1 k-point for the optics, 10 empty bands): 14 s on 4 vCPUs (Intel Xeon).", "Together these used 7.4 vCPU-minutes."]}}